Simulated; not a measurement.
{"formula": "BaAl(BO3)F2", "space_group": "P-62c", "property": "effective masses", "method": {"name": "r²SCAN without spin–orbit coupling or phonons, as the bare bands' conductivity masses, averaged over each edge's carriers at 300 K", "program": "The DFT code and BoltzTraP2 26.3.1"}, "notes": ["A carrier's mass is the harmonic mean over directions.", "The distance to the next band is the least at one k-point, among the states within 0.1 eV of the edge.", "The remaining notes are on the crystal's structure and ground state.", "The gap in r²SCAN is typically 20 to 30% too narrow, by our tests."], "caution": "Some of these results are doubtful; see the notes after them.", "structure": {"cell": {"a": 4.887, "c": 9.372}, "sites": [["Ba", "2a", 0, 0, 0], ["Al", "2c", "1/3", "2/3", 0.25], ["B", "2d", "2/3", "1/3", 0.25], ["O", "6h", 0.3829, 0.0555, 0.25], ["F", "4f", "1/3", "2/3", 0.0538]], "relaxed_in": "r²SCAN", "starting_structure": "a measured one from the Crystallography Open Database"}, "values": {"electron_mass_mₑ": 0.47, "electron_masses_by_direction_mₑ": {"in the ab plane": 0.47, "along c": 0.47}, "electron_density_of_states_mass_mₑ": 0.46, "effective_density_of_conduction_states_at_300_K_per_cm3": 7.9e+18, "conduction_bottom_at": "Γ", "distance_to_the_next_conduction_band_eV": 1.07, "hole_mass_mₑ": 5.4, "hole_masses_by_direction_mₑ": {"in the ab plane": 3.9, "along c": 28}, "hole_density_of_states_mass_mₑ": 18, "effective_density_of_valence_states_at_300_K_per_cm3": 2e+21, "valence_top_at": "H", "distance_to_the_next_valence_band_eV": 0.0}, "ground_state": {"method": "r²SCAN", "program": "dft", "energy_above_hull_meV_per_atom": 0, "magnetic_order": "none"}, "notes_on_the_results": {"notes": ["Two bands meet at the valence top.", "The remaining notes are on the crystal's structure and ground state.", "The crystal's relaxation began in space group P-6 with 16 atoms in the primitive cell, and ended within 0.03 Å of the higher symmetry of space group P-62c."], "on_the_method": {"known_error": "We have no test on bands as narrow as its holes', whose masses depend strongly on the functional, and whose real carriers often hop as small polarons, while in our tests the electrons' masses of 12 semiconductors were 8% off HSE06's."}}, "run_times": {"this_property": ["r²SCAN single point with band energies, 2 runs (16 atoms, 75 k-points): 8 s (bands at 36 k-points) and 17 s (bands at 23 k-points) on 4 vCPUs.", "r²SCAN single point with band energies, 3 runs (16 atoms, 75 k-points): from 16 s (bands at 159 k-points) to 34 s (bands at 320 k-points) on 16 vCPUs, summing to 68 s.", "BoltzTraP2, band interpolation and Boltzmann transport (16 atoms, 7 bands, 178 irreducible k-points): 6 s on 4 vCPUs (Intel Xeon).", "Together these used 20 vCPU-minutes."]}}